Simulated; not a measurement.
{"formula": "Ba2PdCu", "space_group": "R3m", "property": "Bader charges", "method": {"name": "r²SCAN+rVV10, with Bader's analysis of the density", "program": "our DFT code", "known_error": "In our tests on over 100 crystals, our DFT code's and VASP's mean charges of an element differed by 0.01 e in the median, and by about 0.3 e at most, in perchlorates, where our DFT code's match a calculation with all the electrons."}, "notes": ["Sites are numbered by element in the order of the structure's list, and are given only where an element's atoms differ by 0.05 e or more.", "A Bader charge is not an oxidation state: in a salt it's usually smaller, and in an alloy it also counts how the atoms share the space.", "Our own script averages the atoms' charges, and gives any maximum of the density on a bond between two like atoms of a non-metal or metalloid to those atoms.", "Electrons between the atoms, as in an electride, count as an atom's unless the density has a maximum there."], "values": {"mean_charges_e": {"Ba": 0.81, "Pd": -1.13, "Cu": -0.5}, "charges_of_unlike_sites_e": {"Ba1": 0.78, "Ba2": 0.84}, "mean_basin_volumes_Å3": {"Ba": 46.7, "Pd": 29.3, "Cu": 21.9}}, "structure": {"cell": {"a": 4.487, "c": 24.884}, "sites": [["Ba", "3a", 0, 0, 0], ["Ba", "3a", 0, 0, 0.1631], ["Pd", "3a", 0, 0, 0.4146], ["Cu", "3a", 0, 0, 0.7483]], "relaxed_in": "r²SCAN+rVV10", "starting_structure": "a calculated one from the Alexandria database"}, "ground_state": {"method": "r²SCAN+rVV10", "program": "our DFT code", "energy_above_hull_meV_per_atom": 14, "magnetic_order": "none"}, "run_times": {"this_property": ["Our DFT code, r²SCAN+rVV10 single point with Bader charges (4 atoms, 1,728 k-points): 50 s on 4 vCPUs (AMD EPYC)."]}}